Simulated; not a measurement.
{"formula": "ScSnSe3", "space_group": "Cmc2_1", "property": "Seebeck coefficient against doping and temperature", "of": {"carriers": "holes"}, "method": {"name": "Boltzmann equation at a constant relaxation time, on r²SCAN's bands with spin–orbit coupling and without rVV10", "program": "The DFT code and BoltzTraP2 26.3.1", "known_error": "In our tests on six undoped semimetals at 300 K, it had the wrong sign in four, and missed the measured coefficients by 9 to 177 μV/K. In later tests with the DFT code on ScAs and WSi₂, whose bands overlap by over 1 eV, it had the right signs, and missed their small coefficients by up to 7 μV/K. Our only test on a doped crystal whose bands overlap by over 0.1 eV in r²SCAN was Cu₃SbSe₄, which is really a semiconductor, and there it missed measured coefficients by up to 340 μV/K. Our checks add no k-points between the lines that a note describes, so a value can occasionally be off by several times what they show, above all where many bands cross near an edge, as in a supercell."}, "notes": ["Each mass is that of one parabolic band with as many holes and the same conductivity or Seebeck coefficient. Those are of the holes alone, and count the undoped crystal's own among them. The Seebeck mass is null where no such band was found.", "While one sign of carrier conducts, the coefficient depends on how the relaxation time changes with energy, and not on its length. The second set of values has scattering in proportion to the density of states, which in doped crystals missed measurements by more, nearly always falling short, and sometimes had the wrong sign. Among undoped semimetals it had the measured sign in CoSi, NbP, NbAs, TaAs and ScAs, but on r²SCAN's bands not in Fe₂VAl.", "The highest power factor is sought among the dopings of 10¹⁷ to 10²¹ per cm³ that give the coefficient the carriers' own sign, and leave the Fermi level within 0.5 eV of the overlap.", "Doping only moves the Fermi level in the static crystal's bands, which is crude at 10²¹ per cm³. Phonon drag and polarons are left out, and whether the crystal can be so doped or so heated isn't calculated."], "caution": "Some of these results are doubtful; see the notes after them.", "values": {"net_doping_per_cm3": [1e+18, 1e+19, 1e+20, 1e+21], "seebeck_coefficient_microvolt_per_K": {"300 K": [2, 2, 2, -1], "600 K": [2, 2, 2, -2], "900 K": [1, 1, 1, -4]}, "seebeck_coefficient_with_scattering_by_density_of_states_microvolt_per_K": {"300 K": [0, -1, -2, -10], "600 K": [-1, -1, -3, -19], "900 K": [-4, -5, -6, -24]}, "seebeck_coefficient_by_axis_microvolt_per_K": {"a": {"300 K": [3, 3, 3, 0], "600 K": [4, 4, 3, -1], "900 K": [4, 4, 3, -4]}, "b": {"300 K": [4, 4, 4, 8], "600 K": [10, 10, 11, 19], "900 K": [20, 20, 21, 29]}, "c": {"300 K": [1, 1, 1, -1], "600 K": [1, 1, 1, -3], "900 K": [0, 0, 0, -5]}}, "conductivity_over_relaxation_time_1e18_per_ohm_m_s": {"300 K": [120, 120, 120, 130], "600 K": [120, 120, 120, 130], "900 K": [120, 120, 120, 120]}, "conductivity_over_relaxation_time_by_axis_1e18_per_ohm_m_s": {"a": {"300 K": [120, 120, 120, 130], "600 K": [120, 120, 120, 120], "900 K": [120, 120, 120, 120]}, "b": {"300 K": [3.9, 4.0, 4.0, 4.4], "600 K": [4.0, 4.0, 4.0, 4.5], "900 K": [4.1, 4.1, 4.1, 4.6]}, "c": {"300 K": [250, 250, 250, 250], "600 K": [250, 250, 250, 250], "900 K": [240, 240, 240, 240]}}, "undoped_seebeck_coefficient_microvolt_per_K": {"300 K": 2, "600 K": 2, "900 K": 1}, "undoped_seebeck_coefficient_with_scattering_by_density_of_states_microvolt_per_K": {"300 K": 0, "600 K": -1, "900 K": -4}, "undoped_seebeck_coefficient_by_axis_microvolt_per_K": {"a": {"300 K": 3, "600 K": 4, "900 K": 4}, "b": {"300 K": 4, "600 K": 10, "900 K": 20}, "c": {"300 K": 1, "600 K": 1, "900 K": 0}}, "undoped_conductivity_over_relaxation_time_1e18_per_ohm_m_s": {"300 K": 120, "600 K": 120, "900 K": 120}, "undoped_conductivity_over_relaxation_time_by_axis_1e18_per_ohm_m_s": {"a": {"300 K": 120, "600 K": 120, "900 K": 120}, "b": {"300 K": 3.9, "600 K": 4.0, "900 K": 4.0}, "c": {"300 K": 250, "600 K": 250, "900 K": 240}}, "undoped_carriers_of_each_sign_per_cm3": {"300 K": 1.7e+21, "600 K": 1.7e+21, "900 K": 1.7e+21}, "fermi_level_below_the_valence_band_top_eV": {"300 K": [0.66, 0.66, 0.67, 0.79], "600 K": [0.66, 0.66, 0.67, 0.79], "900 K": [0.65, 0.65, 0.67, 0.78]}, "conductivity_mass_in_electron_masses": {"300 K": [0.74, 0.74, 0.75, 0.93], "600 K": [0.76, 0.76, 0.77, 0.95], "900 K": [0.79, 0.79, 0.81, 1.0]}, "seebeck_mass_in_electron_masses": {"300 K": [0.41, 0.41, 0.4, null], "600 K": [0.39, 0.39, 0.38, 0.2], "900 K": [0.36, 0.36, 0.35, 0.17]}, "highest_power_factor_over_relaxation_time_1e10_W_per_m_K2_s": {"300 K": null, "600 K": null, "900 K": null}, "doping_at_that_power_factor_per_cm3": {"300 K": null, "600 K": null, "900 K": null}, "seebeck_coefficient_at_that_power_factor_microvolt_per_K": {"300 K": null, "600 K": null, "900 K": null}, "overlap_of_these_bands_eV": 1.6}, "structure": {"cell": {"a": 3.895, "b": 19.248, "c": 6.895}, "sites": [["Sc", "4a", 0, 0.1676, 0], ["Sn", "4a", 0, 0.3553, 0.0091], ["Se", "4a", 0, 0.0778, 0.6941], ["Se", "4a", 0, 0.2522, 0.3225], ["Se", "4a", 0, 0.4088, 0.6537]], "relaxed_in": "r²SCAN+rVV10", "starting_structure": "a calculated one from the Alexandria database"}, "ground_state": {"method": "r²SCAN+rVV10", "program": "dft", "energy_above_hull_meV_per_atom": 76, "magnetic_order": "none"}, "notes_on_the_results": {"notes": ["The undoped crystal's own electrons and holes change the coefficient by 10 μV/K or more up to 10²¹ per cm³ at 300 K, up to 10²¹ at 600 K and up to 10²¹ at 900 K, and the second set's often at heavier doping and lower temperature too. Those values, of which some even have their sign reversed, hang on the overlap, and on giving electrons and holes the same relaxation time. r²SCAN can close a real gap. HSE06 gives these bands no gap.", "The bands have an overlap of 1.60 eV, against an overlap of 1.61 eV without spin–orbit coupling. A narrow gap or an overlap can change much with the method, and these results with it.", "Within 0.3 eV of their top, the valence bands have maxima at the zone-boundary point k = (0, 0, 0.5) (one valley) and at a point near k = (0.48, 0, 0) (2 valleys, in one spin–orbit branch, 0.28 eV lower). Here k is in the reciprocal axes of the conventional cell. Valleys with a barrier of under 15 meV between them count as one. Where the coupling parts the spins, a valley that is named for a point may lie beside it. Where two bands cross, the interpolation can make the crossing look like a valley.", "The sums count the calculated bands' states within 1.2 eV of the band edges, with BoltzTraP2's limit on the Fermi function's argument (fd._FD_XMAX) set to 60. For the second set, our script finds the mean squared velocity at each energy in bins of 0.005 meV, on up to eight randomly shifted k-meshes.", "BoltzTraP2 interpolated the bands from 1,703 k-points that symmetry leaves distinct, and misses further points in and around the overlap by about 2 meV. The crystal's lattice planes lie up to 9.6 Å apart, so each k-point near a band edge was put on a line of 16 across the zone, at right angles to those planes. As a check, the sums were repeated with lines of half as many, and with a Fourier series that is smoother from one line to the next, and on a coarser mesh of the interpolated bands, each time with other random shifts. That changes the given tables of Seebeck coefficients and conductivities by 1% or less, with a coefficient's size taken as at least 86 μV/K and at most 500. Any that it changes by over 5%, or doesn't give, is null, as is an axis's coefficient wherever its conductivity is. So is any mass or power factor that rests on one, or itself changes by over 10%, or whose best doping isn't settled.", "If the real crystal has a gap, even HSE06 may leave it too narrow or closed, since the structure was relaxed without one, which can move the bonds that set it.", "The undoped values hang on the overlap, and the coefficient above all on the assumption that electrons and holes have the same relaxation time. At 600 and 900 K the two sets disagree even in its sign, so the bands alone don't settle it.", "The values without an axis are for grains of all orientations side by side. It can conduct under 5% as well along b as it does at best, so the coefficient there is of little use, and a few carriers of the other sign can set it."]}, "run_times": {"this_property": ["r²SCAN single point, 2 runs (10 atoms): 10 s (36 k-points) and 42 s (360 k-points) on 4 vCPUs (AMD EPYC).", "r²SCAN single point with band energies (10 atoms, 200 k-points, bands at 168 k-points): 22 s on 16 vCPUs (AMD EPYC).", "r²SCAN+SOC single point with band energies, 5 runs (10 atoms, 240 k-points): from 49 s (bands at 128 k-points) to 2.0 min (bands at 209 k-points) on 16 vCPUs, summing to 6.8 min.", "r²SCAN+SOC single point with band energies, 4 runs (10 atoms, 240 k-points): from 2.8 min (bands at 246 k-points) to 4.7 min (bands at 245 k-points) on 16 vCPUs (Intel Xeon), summing to 15 min.", "BoltzTraP2, band interpolation and Boltzmann transport, 4 runs (10 atoms, 24 bands): from 53 s to 2.1 min (both of those: 1,703 irreducible k-points) on 4 vCPUs (Intel Xeon), summing to 5.8 min.", "BoltzTraP2, band interpolation and search for valleys (10 atoms, 24 bands, 728 irreducible k-points): 12 s on 4 vCPUs (Intel Xeon).", "Together these used 6.5 vCPU-hours."]}}